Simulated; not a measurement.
{"material": "amorphous Si₀.₈Be₀.₂O₁.₈ on GaAs", "family": "amorphous insulators on silicon, germanium and other cubic channels", "design": {"channel": "GaAs", "host": "Si", "guest": "Be", "share": 0.2, "nitrogen": 0}, "what": "one periodic stack of amorphous Si₀.₈Be₀.₂O₁.₈ and GaAs(001), with two interfaces", "formula": "Be11Ga48As40O111Si44", "method": "A stack is periodic, with two abrupt interfaces on GaAs(001), and has no native oxide, interlayer, hydrogen or fixed charge. Both of the channel's faces end in Ga. The insulator has just enough extra anions to take the electrons of the faces' cut bonds. The insulator was melted and quenched between the faces by the learned potential PET-MAD, with every mass set to 25 u, under restraints that keep the channel whole, its back bonds free of anions, the anions apart and the film unpolarised. Then r²SCAN relaxed it for up to about eight steps at one k-point, with the channel's inner planes held, and lined up the two sides by the potentials at their atoms. The insulator's edges are medians over 6 cells of the glass alone, which PET-MAD quenched and r²SCAN relaxed. They are from PBE0 with 1/ε∞ of exact exchange, in one snapshot of PET-MAD's zero-point and 300 K vibrations. The channel's edges are HSE06's at r²SCAN's lattice, with the valence edge raised as spin–orbit coupling raises r²SCAN's. The code is our DFT code, but for the channel's lattice and spin–orbit shift and the glass's ε∞, which are VASP's.", "check_against_measurements": {"summary": "This method failed its check, against internal photoemission from one group on 12 channels and photoemission from seven groups on silicon. Between channels, a change in the insulator's conduction edge over the channel's valence edge was 0.68 eV off (root mean square), where 0.5 was allowed and predicting no change gives 0.70. A change of insulator was 0.69 eV off for electrons, against 0.64, and 0.87 for holes, against 0.92. Without silica, both were about twice as far off as predicting no change. Against internal photoemission, the conduction edges of insulators other than silica lay 0.5 eV too low on silicon, on average, and 0.5 eV too high on germanium. Barriers for holes were 0.7 eV too high on average, and Al₂O₃'s and HfO₂'s on silicon 0.9 to 2.3 eV too high. Nine of the alloy channels weren't compared, SiGe among them. The channel's gap, which the barrier for electrons subtracts, is unchecked, as are the density, the permittivity and the bonds.", "properties": {}}, "caveats": ["The potential feels no long-range field, and it sets where the ions near the interface end up, and so the interface's dipole. Melting eight pairs again in r²SCAN moved their mean barriers by up to 0.7 eV, and the standard errors leave that out.", "A stack has a gap if r²SCAN gives it over 0.3 eV at its one k-point. The others are averaged in, and the mean is unsound if they are the majority.", "By our own rule, a cell is partly crystallised if its cations' strongest Bragg peak is over half a perfect crystal's. Glassy ones have 0.15 to 0.4 of it, and some lie between.", "The hybrid's gaps of these glasses can miss those of real films by about 2 eV either way. Silica's is 9.9 eV against a measured 8.9 (Afanas'ev and Stesmans, 2000)."], "this_stack": {"electron_barrier_ev": 3.732, "hole_barrier_ev": 4.328, "r2scan_gap_at_one_k_point_ev": 1.605}, "mean_of_all_stacks": {"electron_barrier_ev": 4.207, "hole_barrier_ev": 3.854, "percent_with_a_gap": 90.0}, "partly_crystallised": false, "strongest_bragg_peak_of_the_cations": 0.232, "mean_atom_of_the_channel_faces": {"bonds_to_insulator_anions": 1.938, "bonds_to_insulator_cations": 0.125, "bonds_along_the_face": 0.0, "share_with_under_four_bonds": 0.125}, "largest_force_left_ev_angstrom": 0.348, "quench_ps": 13.8, "structure_from_learned_potential": {"lattice_angstrom": [[11.336, 0.0, 0.0], [0.0, 11.336, 0.0], [0.0, 0.0, 33.63]], "sites_fractional": [["Ga", 0.9792, 0.0367, 0.4305], ["Ga", 0.2335, 0.2331, 0.4177], ["Ga", 0.9528, 0.4719, 0.4158], ["Ga", 0.2777, 0.788, 0.4197], ["Ga", 0.5062, 0.9638, 0.4253], ["Ga", 0.7519, 0.2657, 0.4229], ["Ga", 0.5108, 0.5265, 0.4199], ["Ga", 0.7195, 0.7315, 0.4233], ["As", 0.1218, 0.3804, 0.3816], ["As", 0.3835, 0.119, 0.3834], ["As", 0.1112, 0.8883, 0.387], ["As", 0.3759, 0.6375, 0.3766], ["As", 0.6176, 0.3779, 0.3809], ["As", 0.8727, 0.14, 0.3786], ["As", 0.6284, 0.8682, 0.3758], ["As", 0.8657, 0.6285, 0.3793], ["Ga", 0.0018, 0.2526, 0.3359], ["Ga", 0.2467, 0.0004, 0.3406], ["Ga", 0.0038, 0.7549, 0.3398], ["Ga", 0.2542, 0.5074, 0.3372], ["Ga", 0.4969, 0.2481, 0.3384], ["Ga", 0.752, 0.0021, 0.3375], ["Ga", 0.5024, 0.7506, 0.3344], ["Ga", 0.7462, 0.4974, 0.3371], ["As", 0.125, 0.125, 0.295], ["As", 0.375, 0.375, 0.295], ["As", 0.125, 0.625, 0.295], ["As", 0.375, 0.875, 0.295], ["As", 0.625, 0.125, 0.295], ["As", 0.875, 0.375, 0.295], ["As", 0.625, 0.625, 0.295], ["As", 0.875, 0.875, 0.295], ["Ga", 0.0, 0.0, 0.2528], ["Ga", 0.25, 0.25, 0.2528], ["Ga", 0.0, 0.5, 0.2528], ["Ga", 0.25, 0.75, 0.2528], ["Ga", 0.5, 0.0, 0.2528], ["Ga", 0.75, 0.25, 0.2528], ["Ga", 0.5, 0.5, 0.2528], ["Ga", 0.75, 0.75, 0.2528], ["As", 0.125, 0.375, 0.2107], ["As", 0.375, 0.125, 0.2107], ["As", 0.125, 0.875, 0.2107], ["As", 0.375, 0.625, 0.2107], ["As", 0.625, 0.375, 0.2107], ["As", 0.875, 0.125, 0.2107], ["As", 0.625, 0.875, 0.2107], ["As", 0.875, 0.625, 0.2107], ["Ga", 0.0, 0.25, 0.1685], ["Ga", 0.25, 0.0, 0.1685], ["Ga", 0.0, 0.75, 0.1685], ["Ga", 0.25, 0.5, 0.1685], ["Ga", 0.5, 0.25, 0.1685], ["Ga", 0.75, 0.0, 0.1685], ["Ga", 0.5, 0.75, 0.1685], ["Ga", 0.75, 0.5, 0.1685], ["As", 0.125, 0.125, 0.1264], ["As", 0.375, 0.375, 0.1264], ["As", 0.125, 0.625, 0.1264], ["As", 0.375, 0.875, 0.1264], ["As", 0.625, 0.125, 0.1264], ["As", 0.875, 0.375, 0.1264], ["As", 0.625, 0.625, 0.1264], ["As", 0.875, 0.875, 0.1264], ["Ga", 0.0052, 0.9997, 0.0816], ["Ga", 0.252, 0.2434, 0.0833], ["Ga", 0.002, 0.5001, 0.0827], ["Ga", 0.2454, 0.7502, 0.0826], ["Ga", 0.5089, 0.9934, 0.0864], ["Ga", 0.7429, 0.2552, 0.0834], ["Ga", 0.4994, 0.5037, 0.0859], ["Ga", 0.7616, 0.736, 0.0849], ["As", 0.1184, 0.363, 0.0419], ["As", 0.3797, 0.108, 0.0448], ["As", 0.1262, 0.873, 0.037], ["As", 0.3816, 0.6302, 0.0442], ["As", 0.613, 0.381, 0.0442], ["As", 0.8665, 0.1195, 0.0422], ["As", 0.63, 0.8581, 0.0479], ["As", 0.8919, 0.633, 0.0383], ["Ga", 0.9546, 0.2693, 0.9994], ["Ga", 0.2998, 0.9493, 0.9987], ["Ga", 0.0051, 0.7786, 0.9819], ["Ga", 0.2647, 0.4893, 0.0087], ["Ga", 0.5192, 0.2048, 0.0024], ["Ga", 0.7629, 0.9652, 0.0037], ["Ga", 0.4639, 0.7986, 0.0038], ["Ga", 0.7493, 0.5094, 0.0038], ["O", 0.0112, 0.3035, 0.5957], ["Si", 0.5206, 0.1564, 0.7761], ["O", 0.2307, 0.6689, 0.7658], ["O", 0.8175, 0.0735, 0.7755], ["Si", 0.0933, 0.5574, 0.9454], ["O", 0.4591, 0.2802, 0.7872], ["Si", 0.1779, 0.1718, 0.4918], ["O", 0.545, 0.7747, 0.9498], ["O", 0.2699, 0.2731, 0.4735], ["O", 0.921, 0.7484, 0.5348], ["O", 0.402, 0.4786, 0.4627], ["O", 0.8324, 0.6397, 0.8664], ["Si", 0.753, 0.1648, 0.8065], ["Si", 0.8196, 0.7061, 0.5038], ["O", 0.8209, 0.3706, 0.9793], ["O", 0.905, 0.8693, 0.672], ["O", 0.3689, 0.3934, 0.9811], ["O", 0.8595, 0.5704, 0.4937], ["Si", 0.7021, 0.6239, 0.8501], ["Si", 0.2373, 0.688, 0.6049], ["O", 0.3449, 0.3954, 0.6216], ["Si", 0.191, 0.0515, 0.632], ["Be", 0.9422, 0.0287, 0.762], ["Si", 0.8416, 0.432, 0.5], ["Si", 0.2214, 0.9697, 0.5436], ["Be", 0.5828, 0.2073, 0.5937], ["Si", 0.4024, 0.0755, 0.9267], ["Be", 0.7706, 0.962, 0.7526], ["O", 0.8646, 0.6881, 0.7184], ["O", 0.2088, 0.0475, 0.5836], ["O", 0.2394, 0.2365, 0.7667], ["Si", 0.6012, 0.9078, 0.9333], ["Si", 0.7114, 0.2929, 0.9561], ["Si", 0.2247, 0.4594, 0.6319], ["O", 0.458, 0.1815, 0.6107], ["O", 0.6779, 0.1971, 0.9897], ["Si", 0.7953, 0.1755, 0.6399], ["Si", 0.7278, 0.0566, 0.4803], ["O", 0.8994, 0.4321, 0.8198], ["O", 0.2444, 0.6759, 0.4573], ["Si", 0.1986, 0.9374, 0.8274], ["O", 0.101, 0.473, 0.8484], ["O", 0.4847, 0.9585, 0.6021], ["O", 0.95, 0.3814, 0.5254], ["O", 0.6867, 0.7051, 0.522], ["O", 0.1116, 0.399, 0.6517], ["O", 0.3453, 0.3679, 0.5456], ["O", 0.1594, 0.9165, 0.8729], ["Si", 0.4447, 0.0558, 0.6345], ["O", 0.8663, 0.0253, 0.4678], ["Si", 0.8021, 0.4589, 0.6382], ["O", 0.5096, 0.8331, 0.7707], ["Be", 0.4139, 0.3189, 0.5896], ["O", 0.737, 0.1355, 0.6806], ["Be", 0.0799, 0.2744, 0.635], ["O", 0.7223, 0.4009, 0.524], ["O", 0.6855, 0.4947, 0.8281], ["O", 0.8286, 0.1645, 0.8457], ["O", 0.7044, 0.0478, 0.5273], ["O", 0.3123, 0.6122, 0.5711], ["O", 0.4039, 0.3715, 0.9027], ["O", 0.622, 0.6178, 0.442], ["O", 0.1089, 0.7272, 0.5876], ["O", 0.4933, 0.9726, 0.9115], ["O", 0.3254, 0.7946, 0.6154], ["O", 0.1217, 0.8205, 0.944], ["Si", 0.639, 0.435, 0.5621], ["O", 0.0072, 0.2032, 0.9528], ["O", 0.291, 0.88, 0.744], ["Si", 0.1295, 0.1664, 0.7863], ["Si", 0.3949, 0.9145, 0.7759], ["O", 0.6382, 0.6599, 0.7365], ["Si", 0.5694, 0.7046, 0.7765], ["O", 0.4698, 0.5631, 0.9427], ["O", 0.1062, 0.2246, 0.528], ["O", 0.1898, 0.2775, 0.9068], ["O", 0.1526, 0.5916, 0.987], ["O", 0.1096, 0.1428, 0.4492], ["Si", 0.3209, 0.5902, 0.7919], ["O", 0.2932, 0.0171, 0.9503], ["O", 0.5823, 0.1748, 0.7336], ["O", 0.049, 0.4214, 0.9463], ["O", 0.821, 0.3151, 0.6454], ["O", 0.4421, 0.6754, 0.5014], ["Si", 0.5521, 0.6716, 0.5331], ["O", 0.7891, 0.4985, 0.7554], ["O", 0.378, 0.8892, 0.4423], ["O", 0.5545, 0.3244, 0.5734], ["Si", 0.5885, 0.6388, 0.9348], ["O", 0.9726, 0.3065, 0.8823], ["Be", 0.3306, 0.3838, 0.4949], ["O", 0.2844, 0.6098, 0.8387], ["O", 0.9054, 0.0841, 0.6345], ["O", 0.6305, 0.9805, 0.9729], ["O", 0.0817, 0.6998, 0.8703], ["O", 0.1002, 0.8972, 0.5363], ["O", 0.3618, 0.1418, 0.8859], ["O", 0.5184, 0.7583, 0.5691], ["Si", 0.0102, 0.369, 0.8383], ["O", 0.5304, 0.0452, 0.6713], ["O", 0.0985, 0.9498, 0.6444], ["O", 0.3353, 0.885, 0.5455], ["O", 0.6695, 0.957, 0.7258], ["O", 0.1794, 0.0756, 0.8197], ["O", 0.2457, 0.0563, 0.5062], ["O", 0.5951, 0.3774, 0.95], ["O", 0.7498, 0.5236, 0.6783], ["O", 0.4587, 0.6184, 0.7863], ["Si", 0.3248, 0.3221, 0.7922], ["Si", 0.3152, 0.2755, 0.8837], ["Si", 0.06, 0.2981, 0.9227], ["O", 0.1548, 0.4672, 0.5847], ["O", 0.4626, 0.1776, 0.953], ["Si", 0.3366, 0.6002, 0.4815], ["O", 0.4258, 0.0515, 0.7716], ["O", 0.3026, 0.4556, 0.7783], ["O", 0.856, 0.3837, 0.4521], ["O", 0.0553, 0.267, 0.8101], ["Si", 0.7582, 0.5927, 0.7209], ["O", 0.1462, 0.1736, 0.6475], ["O", 0.2283, 0.5988, 0.643], ["Si", 0.2663, 0.4858, 0.5548], ["O", 0.1207, 0.8573, 0.7964], ["O", 0.6171, 0.1193, 0.8096], ["Si", 0.9847, 0.2626, 0.5503], ["O", 0.7161, 0.8782, 0.9086], ["O", 0.6284, 0.9747, 0.4591], ["O", 0.7057, 0.4714, 0.6023], ["O", 0.2921, 0.3141, 0.8387], ["O", 0.0773, 0.7887, 0.7221], ["Be", 0.7713, 0.1129, 0.5579], ["O", 0.8193, 0.7775, 0.4628], ["O", 0.9767, 0.64, 0.9381], ["O", 0.6116, 0.6368, 0.8876], ["O", 0.7082, 0.1552, 0.6005], ["O", 0.3348, 0.8977, 0.82], ["O", 0.244, 0.5114, 0.5074], ["Si", 0.0156, 0.8125, 0.5632], ["O", 0.9389, 0.8332, 0.8968], ["Be", 0.8387, 0.8726, 0.925], ["O", 0.7413, 0.2963, 0.7876], ["Si", 0.6292, 0.0739, 0.7036], ["Be", 0.024, 0.4395, 0.6095], ["O", 0.317, 0.0271, 0.6518], ["O", 0.7613, 0.2452, 0.9159], ["O", 0.6595, 0.7133, 0.8142], ["Be", 0.8438, 0.2315, 0.8827], ["O", 0.1984, 0.5596, 0.9119], ["O", 0.8901, 0.1632, 0.5497], ["Si", 0.4571, 0.4198, 0.9441], ["Si", 0.958, 0.9499, 0.6368], ["Be", 0.9273, 0.6863, 0.8924], ["O", 0.0513, 0.0954, 0.7556], ["O", 0.8708, 0.8777, 0.9711], ["Si", 0.7744, 0.4309, 0.797], ["Si", 0.9372, 0.8088, 0.7143], ["O", 0.6964, 0.6031, 0.9631], ["O", 0.9359, 0.8875, 0.5942], ["O", 0.8951, 0.9029, 0.7483], ["Si", 0.0828, 0.8254, 0.8983], ["O", 0.7009, 0.1929, 0.4659], ["Si", 0.1707, 0.5854, 0.8657], ["Si", 0.4185, 0.8482, 0.5828], ["O", 0.5504, 0.5366, 0.5481], ["O", 0.9221, 0.514, 0.6223], ["Si", 0.1778, 0.7986, 0.756]]}, "structure_after_r2scan": {"lattice_angstrom": [[11.336, 0.0, 0.0], [0.0, 11.336, 0.0], [0.0, 0.0, 33.63]], "sites_fractional": [["Ga", 0.979, 0.0389, 0.4305], ["Ga", 0.233, 0.2351, 0.4162], ["Ga", 0.9574, 0.4776, 0.4143], ["Ga", 0.2794, 0.7885, 0.418], ["Ga", 0.5061, 0.9686, 0.4248], ["Ga", 0.756, 0.2696, 0.4214], ["Ga", 0.5165, 0.5275, 0.4179], ["Ga", 0.7259, 0.7319, 0.4215], ["As", 0.1236, 0.3831, 0.3805], ["As", 0.3828, 0.1204, 0.383], ["As", 0.111, 0.8896, 0.3872], ["As", 0.3791, 0.639, 0.3757], ["As", 0.6187, 0.3771, 0.3797], ["As", 0.8736, 0.1407, 0.378], ["As", 0.6299, 0.8714, 0.3765], ["As", 0.8684, 0.63, 0.3772], ["Ga", 0.0024, 0.2535, 0.3357], ["Ga", 0.2464, 0.9998, 0.3406], ["Ga", 0.0061, 0.7568, 0.3392], ["Ga", 0.2559, 0.5086, 0.3369], ["Ga", 0.4967, 0.2477, 0.3378], ["Ga", 0.7524, 0.0029, 0.3375], ["Ga", 0.5057, 0.7539, 0.3343], ["Ga", 0.7466, 0.4971, 0.3366], ["As", 0.125, 0.125, 0.295], ["As", 0.375, 0.375, 0.295], ["As", 0.125, 0.625, 0.295], ["As", 0.375, 0.875, 0.295], ["As", 0.625, 0.125, 0.295], ["As", 0.875, 0.375, 0.295], ["As", 0.625, 0.625, 0.295], ["As", 0.875, 0.875, 0.295], ["Ga", 0.0, 0.0, 0.2528], ["Ga", 0.25, 0.25, 0.2528], ["Ga", 0.0, 0.5, 0.2528], ["Ga", 0.25, 0.75, 0.2528], ["Ga", 0.5, 0.0, 0.2528], ["Ga", 0.75, 0.25, 0.2528], ["Ga", 0.5, 0.5, 0.2528], ["Ga", 0.75, 0.75, 0.2528], ["As", 0.125, 0.375, 0.2107], ["As", 0.375, 0.125, 0.2107], ["As", 0.125, 0.875, 0.2107], ["As", 0.375, 0.625, 0.2107], ["As", 0.625, 0.375, 0.2107], ["As", 0.875, 0.125, 0.2107], ["As", 0.625, 0.875, 0.2107], ["As", 0.875, 0.625, 0.2107], ["Ga", 0.0, 0.25, 0.1685], ["Ga", 0.25, 0.0, 0.1685], ["Ga", 0.0, 0.75, 0.1685], ["Ga", 0.25, 0.5, 0.1685], ["Ga", 0.5, 0.25, 0.1685], ["Ga", 0.75, 0.0, 0.1685], ["Ga", 0.5, 0.75, 0.1685], ["Ga", 0.75, 0.5, 0.1685], ["As", 0.125, 0.125, 0.1264], ["As", 0.375, 0.375, 0.1264], ["As", 0.125, 0.625, 0.1264], ["As", 0.375, 0.875, 0.1264], ["As", 0.625, 0.125, 0.1264], ["As", 0.875, 0.375, 0.1264], ["As", 0.625, 0.625, 0.1264], ["As", 0.875, 0.875, 0.1264], ["Ga", 0.0003, 0.0027, 0.0822], ["Ga", 0.2464, 0.2491, 0.0846], ["Ga", 0.0016, 0.5013, 0.082], ["Ga", 0.247, 0.7538, 0.0823], ["Ga", 0.5044, 0.9934, 0.0863], ["Ga", 0.7442, 0.2531, 0.0835], ["Ga", 0.4977, 0.5048, 0.0861], ["Ga", 0.7638, 0.7358, 0.0852], ["As", 0.1178, 0.3645, 0.0405], ["As", 0.3773, 0.1177, 0.0454], ["As", 0.1145, 0.8705, 0.0364], ["As", 0.3823, 0.6311, 0.0411], ["As", 0.6089, 0.3765, 0.0448], ["As", 0.8664, 0.1224, 0.0402], ["As", 0.6394, 0.8661, 0.0472], ["As", 0.8895, 0.6327, 0.0361], ["Ga", 0.9532, 0.2738, 0.9972], ["Ga", 0.2558, 0.9944, 0.0033], ["Ga", 0.9947, 0.778, 0.9786], ["Ga", 0.2618, 0.4888, 0.0056], ["Ga", 0.5105, 0.2163, 0.001], ["Ga", 0.7612, 0.9744, 0.9993], ["Ga", 0.5426, 0.7303, 0.0036], ["Ga", 0.7433, 0.5025, 0.0065], ["O", 0.0147, 0.3113, 0.5943], ["Si", 0.5086, 0.1555, 0.7663], ["O", 0.2236, 0.6653, 0.7632], ["O", 0.8109, 0.0759, 0.773], ["Si", 0.0858, 0.5571, 0.943], ["O", 0.4516, 0.2826, 0.7758], ["Si", 0.1813, 0.1751, 0.4903], ["O", 0.5338, 0.7722, 0.9452], ["O", 0.2737, 0.2744, 0.4714], ["O", 0.9219, 0.752, 0.5346], ["O", 0.405, 0.4768, 0.4595], ["O", 0.8343, 0.6376, 0.8606], ["Si", 0.74, 0.1716, 0.8005], ["Si", 0.8285, 0.7084, 0.5011], ["O", 0.8135, 0.3728, 0.9775], ["O", 0.9114, 0.8791, 0.669], ["O", 0.3698, 0.3906, 0.9791], ["O", 0.8753, 0.5747, 0.4905], ["Si", 0.7026, 0.6201, 0.8464], ["Si", 0.2463, 0.6933, 0.6007], ["O", 0.3578, 0.4044, 0.6183], ["Si", 0.2082, 0.0511, 0.6278], ["Be", 0.935, 0.0335, 0.7589], ["Si", 0.8509, 0.4369, 0.497], ["Si", 0.2252, 0.9635, 0.5378], ["Be", 0.5958, 0.215, 0.5921], ["Si", 0.3957, 0.0694, 0.9268], ["Be", 0.7667, 0.9641, 0.7497], ["O", 0.8558, 0.6978, 0.7139], ["O", 0.2201, 0.0305, 0.5799], ["O", 0.2286, 0.2397, 0.7626], ["Si", 0.5946, 0.9058, 0.9298], ["Si", 0.7065, 0.2911, 0.9549], ["Si", 0.2363, 0.4652, 0.629], ["O", 0.471, 0.1891, 0.6087], ["O", 0.6689, 0.1952, 0.9878], ["Si", 0.8057, 0.1825, 0.6397], ["Si", 0.7268, 0.0672, 0.4801], ["O", 0.8951, 0.4262, 0.8146], ["O", 0.2465, 0.675, 0.4552], ["Si", 0.195, 0.9356, 0.8245], ["O", 0.0943, 0.473, 0.8452], ["O", 0.479, 0.9728, 0.5888], ["O", 0.9577, 0.382, 0.5221], ["O", 0.6939, 0.7009, 0.5174], ["O", 0.1245, 0.4025, 0.6492], ["O", 0.3555, 0.3701, 0.543], ["O", 0.1546, 0.9169, 0.8701], ["Si", 0.4579, 0.0561, 0.6269], ["O", 0.8641, 0.0328, 0.4673], ["Si", 0.8089, 0.4654, 0.637], ["O", 0.5065, 0.8353, 0.7683], ["Be", 0.4258, 0.3259, 0.5866], ["O", 0.7472, 0.1362, 0.6799], ["Be", 0.0956, 0.2786, 0.6307], ["O", 0.7304, 0.4114, 0.5208], ["O", 0.6831, 0.4925, 0.8238], ["O", 0.8048, 0.1793, 0.8417], ["O", 0.706, 0.0607, 0.5273], ["O", 0.3189, 0.6157, 0.5669], ["O", 0.3974, 0.3603, 0.9], ["O", 0.6312, 0.6151, 0.4393], ["O", 0.1173, 0.7339, 0.5841], ["O", 0.4863, 0.9714, 0.9087], ["O", 0.3356, 0.8004, 0.6096], ["O", 0.1117, 0.8231, 0.9416], ["Si", 0.6491, 0.4415, 0.5595], ["O", 0.0063, 0.2026, 0.9509], ["O", 0.2866, 0.8746, 0.741], ["Si", 0.1239, 0.1661, 0.7836], ["Si", 0.3891, 0.9133, 0.7727], ["O", 0.6325, 0.6613, 0.7345], ["Si", 0.5631, 0.7056, 0.7745], ["O", 0.4564, 0.5575, 0.9349], ["O", 0.1167, 0.2281, 0.5282], ["O", 0.1773, 0.2826, 0.9005], ["O", 0.1482, 0.5902, 0.9841], ["O", 0.1083, 0.1482, 0.4484], ["Si", 0.3143, 0.5901, 0.7901], ["O", 0.296, 0.9991, 0.9526], ["O", 0.5621, 0.1648, 0.7221], ["O", 0.0411, 0.4207, 0.9444], ["O", 0.8258, 0.3226, 0.6461], ["O", 0.4496, 0.6718, 0.4969], ["Si", 0.5589, 0.6721, 0.5288], ["O", 0.7908, 0.5065, 0.7518], ["O", 0.3789, 0.8903, 0.4406], ["O", 0.567, 0.3298, 0.5708], ["Si", 0.5744, 0.6347, 0.9309], ["O", 0.9598, 0.3094, 0.88], ["Be", 0.3371, 0.3837, 0.4921], ["O", 0.2779, 0.6113, 0.8368], ["O", 0.9195, 0.0955, 0.6337], ["O", 0.6264, 0.9755, 0.9695], ["O", 0.0759, 0.7007, 0.8678], ["O", 0.1004, 0.8979, 0.53], ["O", 0.3419, 0.1311, 0.8872], ["O", 0.527, 0.7652, 0.5631], ["Si", 0.0037, 0.3676, 0.8358], ["O", 0.5595, 0.0266, 0.658], ["O", 0.1104, 0.9609, 0.645], ["O", 0.3343, 0.8725, 0.5368], ["O", 0.6676, 0.9553, 0.7223], ["O", 0.1775, 0.0729, 0.8154], ["O", 0.2492, 0.0575, 0.5026], ["O", 0.5918, 0.378, 0.9463], ["O", 0.7462, 0.5303, 0.6753], ["O", 0.4516, 0.62, 0.7838], ["Si", 0.3199, 0.3198, 0.7877], ["Si", 0.3066, 0.2669, 0.8807], ["Si", 0.0505, 0.299, 0.9197], ["O", 0.1639, 0.47, 0.5823], ["O", 0.453, 0.1737, 0.9525], ["Si", 0.3402, 0.5983, 0.4783], ["O", 0.4127, 0.051, 0.7666], ["O", 0.2944, 0.4553, 0.7777], ["O", 0.861, 0.3876, 0.4495], ["O", 0.0527, 0.2616, 0.8104], ["Si", 0.7535, 0.5992, 0.7177], ["O", 0.1738, 0.1817, 0.6371], ["O", 0.2381, 0.6057, 0.6392], ["Si", 0.2746, 0.4871, 0.552], ["O", 0.1166, 0.8548, 0.7939], ["O", 0.6053, 0.1236, 0.8001], ["Si", 0.9925, 0.2669, 0.5489], ["O", 0.7078, 0.8733, 0.9044], ["O", 0.6265, 0.9865, 0.4589], ["O", 0.7205, 0.4764, 0.5989], ["O", 0.2998, 0.2982, 0.8345], ["O", 0.0726, 0.787, 0.7196], ["Be", 0.7808, 0.1194, 0.5573], ["O", 0.8279, 0.7811, 0.4604], ["O", 0.9692, 0.6391, 0.9346], ["O", 0.6211, 0.6252, 0.8867], ["O", 0.7209, 0.1636, 0.5998], ["O", 0.3311, 0.8959, 0.817], ["O", 0.2488, 0.5097, 0.5047], ["Si", 0.0215, 0.8181, 0.5603], ["O", 0.9325, 0.8345, 0.893], ["Be", 0.8312, 0.8731, 0.9211], ["O", 0.7329, 0.3002, 0.7791], ["Si", 0.6327, 0.0669, 0.6963], ["Be", 0.0317, 0.4449, 0.6098], ["O", 0.3348, 0.0276, 0.6481], ["O", 0.7597, 0.2373, 0.916], ["O", 0.6513, 0.7121, 0.8128], ["Be", 0.8311, 0.2368, 0.8797], ["O", 0.1902, 0.5577, 0.9093], ["O", 0.9011, 0.1644, 0.5481], ["Si", 0.4518, 0.4141, 0.9403], ["Si", 0.9711, 0.9604, 0.6352], ["Be", 0.9254, 0.6871, 0.8879], ["O", 0.0434, 0.0999, 0.7524], ["O", 0.8632, 0.8792, 0.967], ["Si", 0.7712, 0.4314, 0.7916], ["Si", 0.9345, 0.8144, 0.7111], ["O", 0.6548, 0.6129, 0.9721], ["O", 0.9517, 0.8999, 0.5921], ["O", 0.8918, 0.907, 0.7455], ["Si", 0.0766, 0.8272, 0.8956], ["O", 0.7019, 0.2037, 0.4654], ["Si", 0.1635, 0.5851, 0.8632], ["Si", 0.4217, 0.8516, 0.5744], ["O", 0.5564, 0.541, 0.5472], ["O", 0.9317, 0.5204, 0.6236], ["Si", 0.1727, 0.7955, 0.7535]]}, "definitions": "The barrier for holes is the channel's valence edge less the insulator's, and that for electrons is the insulator's conduction edge less the channel's. By our own rule, the glass's valence edge passes over one filled level for every 20 anions, which in oxides usually puts it 0.2 to 0.7 eV under the highest, and with nitrogen can put it further. Its conduction edge passes over up to as many empty levels that are spread over fewer than ten atoms.", "run_times": ["r²SCAN and HSE06 on the channel's crystal in our DFT code (8 atoms): 46 s on 16 vCPUs (Intel Xeon).", "melt, quench and vibrations of the glass with PET-MAD, 6 runs (126 atoms): 2,245 to 2,468 s each on 4 vCPUs (AMD EPYC).", "r²SCAN relaxation of the glass in our DFT code, 6 runs (126 atoms): 110 to 371 s each on 16 vCPUs (AMD EPYC).", "levels of the glass in our DFT code, once with HSE06 and twice with dielectric-dependent PBE0, 6 runs (126 atoms): 200 to 376 s each on 16 vCPUs (AMD EPYC, Intel Xeon).", "melt and quench of the insulator on the channel with PET-MAD, 10 runs (254 atoms): 1,290 to 2,238 s each on 16 vCPUs (AMD EPYC).", "r²SCAN relaxation of the stack in our DFT code, 10 runs (254 atoms): 212 to 750 s each on 16 vCPUs (AMD EPYC, Intel Xeon)."]}